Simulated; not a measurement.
{"formula": "SrNiSb", "space_group": "C2/m", "property": "relaxed structure and formation energy", "method": {"name": "r²SCAN+rVV10", "program": "dft"}, "notes": ["A learned potential took the relaxation's first steps, and DFT finished it. No distortion of lower symmetry was looked for, except any that an order of spins or orbitals brings, so the crystal may be unstable against one.", "The values with spin–orbit coupling rest on a further run, with no atom moved. All the others leave it out.", "The hull is built from a list of measured and predicted phases of these elements, in the same method. Most of those were relaxed by a learned potential and then loosely by DFT, which in a few left the potential's cell as it was.", "In our tests the cohesive energies of 22 transition metals missed by 0.4 eV per atom on average, and a compound carries its elements' errors in proportion.", "The states at the Fermi level are averaged over about 0.1 eV."], "structure": {"cell": {"a": 12.327, "b": 4.245, "c": 5.876, "beta": 102.18}, "sites": [["Sr", "4i", 0.1118, 0, 0.2986], ["Ni", "4i", 0.215, 0, 0.8895], ["Sb", "4i", 0.3826, 0, 0.2275]], "relaxed_in": "r²SCAN+rVV10", "before_relaxation": {"source": "a calculated one from the Alexandria database", "space_group": "C2/m", "cell": {"a": 12.42, "b": 4.309, "c": 5.933, "beta": 102.49}, "sites": [["Sr", "4i", 0.1133, 0, 0.3013], ["Ni", "4i", 0.214, 0, 0.8872], ["Sb", "4i", 0.3844, 0, 0.2246]]}}, "values": {"formation_energy_eV_per_atom": -0.708, "energy_above_hull_meV_per_atom": 81, "cohesive_energy_eV_per_atom": 3.92, "band_gap_eV": 0.0, "states_at_fermi_level_per_eV_per_atom": 0.66, "unenhanced_sommerfeld_coefficient_mJ_per_K2_per_mol_of_atoms": 1.55, "density_g_per_cm3": 5.92, "volume_Å3_per_atom": 25.05, "magnetic_order": "none", "formation_energy_with_spin_orbit_eV_per_atom": -0.707, "band_gap_with_spin_orbit_eV": 0.0, "states_at_fermi_level_with_spin_orbit_per_eV_per_atom": 0.67, "dimensions_of_bonding": 3, "is_polar": false, "nearest_neighbours_Å": {"Ni–Sb": 2.47, "Sr–Ni": 2.95}, "neighbours": {"Sr": "4 Ni (1 at 2.95, 2 at 3.36 and 1 at 3.44 Å) and 7 Sb (1 at 3.45, 4 at 3.49 and 2 at 3.76 Å)", "Ni": "3 Sb (2 at 2.47 and 1 at 2.55 Å), 2 Ni at 2.54 Å and 4 Sr (1 at 2.95, 2 at 3.36 and 1 at 3.44 Å)", "Sb": "3 Ni (2 at 2.47 and 1 at 2.55 Å) and 7 Sr (1 at 3.45, 4 at 3.49 and 2 at 3.76 Å)"}, "shortest_distances_of_other_pairs_Å": {"Sb–Sb": 3.84, "Sr–Sr": 3.98}, "lowest_mixture_of_other_formulas": [{"formula": "Sr5Sb4", "space_group": "Cmce", "share_of_atoms": 0.6, "formation_energy_eV_per_atom": -1.254, "structure_is_by_analogy": true}, {"formula": "Ni", "share_of_atoms": 0.267}, {"formula": "NiSb", "space_group": "P6_3/mmc", "share_of_atoms": 0.133, "formation_energy_eV_per_atom": -0.273, "structure_is_from": "the Materials Project"}], "energy_above_that_mixture_meV_per_atom": 81}, "notes_on_the_results": {"notes": ["The formation energy is relative to fcc Sr (ferromagnetic in r²SCAN+rVV10, unlike the real metal; the moments lower that metal by about 8 meV per Sr atom), ferromagnetic fcc Ni and rhombohedral Sb.", "Another structure of this formula, one built by analogy with a form of SrPtSb, in space group P-6m2, lies 7 meV per atom below the crystal. That structure has a formation energy of −0.714 eV per atom and 25.1 Å³ per atom, and is listed with 3 atoms in its primitive cell. On its own mesh of k-points, that structure's gap is zero in r²SCAN+rVV10.", "No lower state came from starting with parallel or opposed spins."], "on_the_method": {"known_error": "On compounds with a large volume per atom in our tests, it missed measured formation enthalpies by 0.06 eV per atom and volumes by 1.7% on average. Its competing phases and elements may have used any of our builds. Put on one zero, their energies agreed within 0.13 meV per atom in nine of ten, but about one magnetic run in fifty ended in another state."}}, "run_times": {"relaxation_and_ground_state": ["The learned potential PET-OMat, first guess at the structure, which DFT may not use (6 atoms): 7 s on 4 vCPUs (Intel Xeon).", "r²SCAN+rVV10 single point, 5 runs (6 atoms): from 8 s (240 k-points, light settings) to 15 s (72 k-points, spin-polarised) on 4 vCPUs, summing to 52 s.", "r²SCAN+rVV10 single point, 9 runs: from 7 s (6 atoms, 225 k-points, spin-polarised, light settings) to 13 s (12 atoms, 120 k-points, spin-polarised, light settings) on 16 vCPUs (AMD EPYC), summing to 81 s.", "r²SCAN+rVV10 relaxation (6 atoms, 240 k-points, 5 steps): 12 s on 16 vCPUs (AMD EPYC).", "r²SCAN+rVV10 single point with band energies (6 atoms, 360 k-points, bands at 404 k-points): 11 s on 16 vCPUs (AMD EPYC).", "r²SCAN+rVV10 single point with density of states (6 atoms, 135 k-points, 1,080-point k-mesh for the density of states): 6 s on 16 vCPUs (AMD EPYC).", "r²SCAN+rVV10+SOC single point with density of states (6 atoms, 135 k-points, 1,080-point k-mesh for the density of states): 20 s on 16 vCPUs (AMD EPYC).", "Together these used 39 vCPU-minutes."]}}